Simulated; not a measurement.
{"material": "amorphous Ta₅₁Al₄₉ oxide", "family": "amorphous high-κ oxides", "design": {"base": "Ta", "second": "Al", "second_percent": 49, "third": null, "third_percent": 0, "fourth": null, "fourth_percent": 0, "nitrogen": 0}, "nominal_atomic_percent": {"Al": 16.28, "O": 66.78, "Ta": 16.94}, "method": "One cell of this glass, which learned potentials quenched from the melt and DFT then relaxed. One cell's values scatter about the glass's. Springs kept the hot anions from pairing. So fast a quench leaves more disorder than a real glass has, and the composition may really crystallise or unmix. VASP then calculated the cells in r²SCAN+rVV10 at one k-point, without spin. A cell counts as relaxed if no force is over 0.15 eV/Å. A learned potential proposes how the ions follow a strain or a field, and directions in which it slides are pinned. That can leave one cell's modulus a fifth too high. The moduli are Voigt's averages, an upper bound. Neighbours are counted within 1.32 times the cation's usual distance to its three nearest anions, and their means are over the cations. The mean bond length averages each kind of bond's median. The formation energy is from the elements' crystals and molecules, whose runs had their own cutoff and k-meshes, with no correction. The electrons' responses are plain r²SCAN's. The spectrum is of independent electrons on a finer mesh, with the empty bands raised by HSE06's shift. Tauc's line is fitted where α is 30,000 to 200,000 per cm, and no gap is given where it ends well below the cells' lowest transitions. The index is at 633 nm, from ε∞ in a finite field, with that spectrum's dispersion.", "check_against_measurements": {"summary": "Against measurements on dense films and bulk glasses of oxides and oxynitrides, this method's mean error, and its root-mean-square error in a change, were: density 1% low and 5% (45 cases); Young's modulus 18% low and 21% (29 cases); index 1% high and 3% (34 cases); dielectric constant κ 3% low and 37% (76 cases); Tauc gap 13% low and 23% (31 cases, and 1 with no value). Over amorphous materials of all sorts, they were 1% high and 2% for 50 bond lengths, and 1% high and 13% for 53 coordination numbers. No formation energy or thermal conductivity was compared.", "properties": {"density": {"bar": "met", "least_change_taken_as_resolved": "12%"}, "Young's modulus": {"bar": "missed, with an error in a change of 21% (23% among films), against a bar of 11% and 64% for predicting no change", "least_change_taken_as_resolved": "26%"}, "refractive index": {"bar": "missed, with an error in a change of 4.1% among films, against a bar of 3.5% and 19% for predicting no change", "least_change_taken_as_resolved": "7%"}, "dielectric constant κ": {"bar": "missed, with an error in a change of 37% (45% among films), against a bar of 15% and 90% for predicting no change", "least_change_taken_as_resolved": "57%"}, "Tauc gap": {"bar": "missed, with an error in a change of 23%, against a bar of 9% and 39% for predicting no change", "least_change_taken_as_resolved": "26%"}, "mean bond length": {"bar": "missed, with an error in a change of 2.7% among films, against a bar of 2% and 22% for predicting no change", "least_change_taken_as_resolved": "4%"}, "mean coordination number": {"bar": "missed, with an error in a change of 13% (15% among films), against a bar of 10% and 69% for predicting no change", "least_change_taken_as_resolved": "17%"}}}, "atoms_in_the_cell": {"Al": 17, "O": 68, "Ta": 17}, "density_g_per_cm3": 5.582, "youngs_modulus_gpa": 94.517, "mean_coordination": 5.059, "mean_bond_length_angstrom": 1.896, "formation_energy_ev_per_atom": -3.091, "static_dielectric_constant": 10.241, "refractive_index": 1.842, "tauc_gap_ev": 4.963, "bulk_modulus_gpa": 72.759, "shear_modulus_gpa": 36.82, "electronic_dielectric_constant": 3.292, "hse06_gap_between_levels_at_gamma_ev": 4.808, "failures": [], "structure_from_the_learned_potential": {"cubic_cell_side_angstrom": 11.137, "positions_angstrom": {"Al": [[6.823, 4.04, 5.062], [4.29, 4.879, 10.563], [0.347, 9.779, 5.985], [1.387, 3.424, 10.702], [5.28, 4.44, 7.824], [7.191, 9.994, 3.901], [1.531, 2.999, 2.727], [8.781, 0.829, 1.688], [7.272, 0.607, 10.061], [7.95, 2.828, 7.776], [0.426, 0.655, 4.256], [8.312, 3.967, 2.36], [4.152, 7.384, 8.278], [2.131, 6.395, 9.897], [10.079, 9.413, 2.809], [5.547, 0.355, 1.201], [10.997, 6.056, 2.989]], "O": [[3.936, 8.045, 1.304], [7.623, 10.716, 5.522], [2.37, 5.525, 5.282], [5.226, 8.73, 8.6], [10.836, 10.157, 4.194], [1.308, 9.787, 1.77], [1.576, 7.34, 0.171], [3.734, 4.064, 7.036], [7.682, 2.248, 9.475], [3.551, 0.936, 8.438], [7.304, 0.633, 0.759], [9.686, 10.294, 1.302], [9.265, 3.856, 8.576], [0.192, 4.211, 2.771], [6.827, 10.955, 8.34], [7.312, 8.276, 6.622], [5.999, 8.818, 4.564], [1.772, 2.429, 0.914], [1.262, 0.032, 10.535], [6.796, 4.31, 3.126], [1.242, 2.893, 9.003], [4.847, 4.758, 1.084], [9.935, 9.837, 6.845], [3.173, 3.577, 3.057], [1.41, 0.096, 5.559], [6.938, 5.869, 5.254], [1.482, 10.299, 7.663], [3.684, 0.141, 1.235], [6.455, 7.2, 2.223], [8.914, 11.05, 9.945], [8.592, 1.615, 6.741], [6.692, 2.226, 4.723], [2.479, 4.755, 10.725], [5.412, 6.226, 7.492], [3.516, 1.824, 5.612], [5.246, 4.0, 9.469], [8.483, 7.922, 0.384], [8.303, 0.108, 3.303], [4.949, 4.099, 4.628], [10.446, 7.701, 2.362], [3.848, 7.711, 6.433], [10.637, 5.746, 4.681], [3.403, 9.897, 9.927], [0.07, 3.937, 6.608], [10.342, 1.797, 4.682], [4.62, 6.844, 4.202], [5.347, 1.998, 1.935], [8.061, 4.125, 0.603], [1.596, 6.743, 3.036], [4.364, 10.395, 6.734], [3.939, 6.41, 9.743], [1.198, 8.27, 5.665], [1.391, 3.056, 4.634], [3.134, 8.738, 3.588], [8.466, 8.787, 8.941], [5.541, 0.175, 10.447], [5.851, 10.075, 2.475], [9.138, 5.584, 2.456], [0.84, 5.798, 8.795], [8.759, 2.344, 2.734], [11.077, 8.927, 9.946], [10.824, 4.07, 10.579], [1.176, 1.175, 2.795], [9.717, 1.799, 0.404], [8.74, 3.713, 4.957], [2.334, 7.868, 8.712], [8.41, 8.723, 3.322], [6.693, 3.763, 6.968]], "Ta": [[9.366, 9.366, 10.485], [3.204, 3.746, 5.294], [8.341, 1.469, 4.819], [9.08, 3.18, 10.573], [10.661, 3.892, 4.804], [1.664, 9.556, 9.332], [2.105, 8.076, 1.77], [2.643, 7.343, 4.997], [0.064, 4.196, 8.43], [5.897, 7.206, 5.841], [8.311, 7.263, 2.087], [4.86, 10.527, 8.802], [4.988, 8.308, 2.917], [2.994, 0.45, 6.731], [5.051, 3.678, 2.548], [8.114, 9.818, 7.268], [1.914, 0.403, 1.087]]}}, "structure_relaxed_by_dft": {"cubic_cell_side_angstrom": 11.121, "positions_angstrom": {"Al": [[6.833, 4.046, 5.072], [4.277, 4.877, 10.568], [0.365, 9.761, 5.969], [1.379, 3.439, 10.695], [5.265, 4.419, 7.83], [7.17, 9.974, 3.879], [1.537, 2.981, 2.722], [8.78, 0.849, 1.691], [7.248, 0.615, 10.06], [7.938, 2.797, 7.761], [0.425, 0.663, 4.254], [8.312, 3.967, 2.323], [4.145, 7.364, 8.258], [2.124, 6.404, 9.886], [10.074, 9.406, 2.795], [5.531, 0.361, 1.21], [10.98, 6.036, 2.985]], "O": [[3.902, 8.038, 1.285], [7.59, 10.693, 5.495], [2.357, 5.484, 5.266], [5.207, 8.71, 8.608], [10.803, 10.148, 4.194], [1.274, 9.787, 1.773], [1.548, 7.337, 0.169], [3.729, 4.028, 7.03], [7.644, 2.251, 9.462], [3.555, 0.929, 8.401], [7.296, 0.66, 0.769], [9.67, 10.306, 1.301], [9.266, 3.805, 8.532], [0.217, 4.204, 2.78], [6.797, 10.958, 8.344], [7.292, 8.31, 6.628], [5.983, 8.797, 4.54], [1.78, 2.437, 0.913], [1.223, 0.055, 10.504], [6.825, 4.311, 3.138], [1.256, 2.904, 8.998], [4.835, 4.785, 1.111], [9.938, 9.835, 6.824], [3.179, 3.55, 3.073], [1.453, 0.065, 5.502], [6.954, 5.873, 5.259], [1.478, 10.303, 7.632], [3.673, 0.155, 1.252], [6.449, 7.187, 2.209], [8.897, 11.06, 9.908], [8.538, 1.502, 6.787], [6.682, 2.231, 4.718], [2.468, 4.772, 10.746], [5.407, 6.196, 7.482], [3.571, 1.794, 5.565], [5.215, 3.969, 9.476], [8.473, 7.924, 0.378], [8.266, 0.129, 3.291], [4.958, 4.115, 4.63], [10.447, 7.695, 2.367], [3.851, 7.682, 6.418], [10.581, 5.726, 4.669], [3.378, 9.913, 9.937], [0.126, 3.942, 6.591], [10.32, 1.774, 4.737], [4.606, 6.83, 4.18], [5.354, 2.008, 1.935], [8.026, 4.116, 0.582], [1.597, 6.714, 3.046], [4.388, 10.345, 6.715], [3.928, 6.389, 9.716], [1.205, 8.246, 5.649], [1.39, 2.99, 4.622], [3.119, 8.725, 3.57], [8.446, 8.786, 8.921], [5.533, 0.149, 10.46], [5.837, 10.069, 2.465], [9.156, 5.562, 2.424], [0.833, 5.818, 8.789], [8.795, 2.366, 2.752], [11.055, 8.917, 9.921], [10.803, 4.082, 10.556], [1.118, 1.175, 2.764], [9.715, 1.807, 0.407], [8.729, 3.666, 5.048], [2.34, 7.876, 8.693], [8.404, 8.724, 3.297], [6.679, 3.741, 6.967]], "Ta": [[9.347, 9.372, 10.464], [3.206, 3.712, 5.279], [8.321, 1.451, 4.825], [9.06, 3.172, 10.54], [10.654, 3.873, 4.806], [1.65, 9.56, 9.31], [2.071, 8.071, 1.776], [2.643, 7.305, 4.968], [0.077, 4.206, 8.416], [5.901, 7.21, 5.844], [8.308, 7.248, 2.076], [4.845, 10.512, 8.798], [4.974, 8.296, 2.886], [3.022, 0.426, 6.683], [5.063, 3.687, 2.563], [8.117, 9.859, 7.263], [1.897, 0.415, 1.073]]}}, "run_times": ["melt and quench on the learned potential PET-MAD-S 1.6 (with VASP's single points, to correct its pressure), 5 runs (102 to 103 atoms): 3,236 to 5,761 s each on 4 vCPUs (AMD EPYC, Intel Xeon).", "r²SCAN+rVV10 relaxation in VASP, 6 runs (102 to 103 atoms): 278 to 1,707 s each on 16 vCPUs (AMD EPYC, Intel Xeon).", "r²SCAN response to a field in VASP, 4 runs (102 to 103 atoms): 1,417 to 2,252 s each on 16 vCPUs (AMD EPYC, Intel Xeon).", "r²SCAN response to a field in VASP (again, by damped steps, as the Born charges had missed their sum rule), 2 runs (102 atoms): 1,532 to 3,707 s each on 16 vCPUs (AMD EPYC, Intel Xeon).", "r²SCAN+rVV10 force constants in VASP, 4 runs (102 to 103 atoms): 587 to 762 s each on 16 vCPUs (AMD EPYC, Intel Xeon).", "r²SCAN+rVV10 elastic constants in VASP, 6 runs (102 to 103 atoms): 669 to 1,318 s each on 16 vCPUs (AMD EPYC, Intel Xeon).", "HSE06 levels in VASP, 4 runs (102 to 103 atoms): 152 to 222 s each on 16 vCPUs (AMD EPYC, Intel Xeon).", "r²SCAN optical spectrum in VASP, 4 runs (102 to 103 atoms): 532 to 954 s each on 16 vCPUs (AMD EPYC, Intel Xeon).", "melt and quench on the learned potential PET-MAD-S 1.6 (102 atoms): 5,480 s on 4 vCPUs (Intel Xeon)."]}